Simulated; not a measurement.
{"formula": "RbCdCl2F", "space_group": "P4/mmm", "property": "band gap", "method": {"name": "HSE06, without phonons or spin–orbit coupling, but for the values that name the coupling", "program": "dft", "known_error": "In our tests on 31 oxides and halides of Zn, Cd, Ga, In, Ge, Sn or Sb, HSE06's gap was nearly always narrower than the measured one, by 0.55 eV on average."}, "values": {"band_gap_eV": 3.94, "gap_type": "indirect", "valence_top_at": "A", "conduction_bottom_at": "Γ", "least_direct_gap_eV": 4.81, "least_direct_gap_at": "Γ", "band_gap_with_spin_orbit_eV": 3.93}, "structure": {"cell": {"a": 5.246, "c": 4.336}, "sites": [["Rb", "1a", 0, 0, 0], ["Cd", "1d", 0.5, 0.5, 0.5], ["Cl", "2e", 0, 0.5, 0.5], ["F", "1c", 0.5, 0.5, 0]], "relaxed_in": "r²SCAN+rVV10", "starting_structure": "a calculated one, made by putting other elements into a structure from the Materials Project or the Crystallography Open Database and relaxing it with the learned potential PET-OMat"}, "ground_state": {"method": "r²SCAN+rVV10", "program": "dft", "energy_above_hull_meV_per_atom": 33, "band_gap_eV": 3.16, "magnetic_order": "none"}, "notes_on_the_results": {"notes": ["The gap with spin–orbit coupling is HSE06's, less the 0.01 eV that the coupling takes from the gap in r²SCAN on this structure."]}, "run_times": {"this_property": ["HSE06 single point with band energies (5 atoms, 54 k-points, bands at 2 k-points): 7 s on 16 vCPUs (Intel Xeon).", "r²SCAN single point, 2 runs (5 atoms): 5 s (72 k-points) and 6 s (300 k-points) on 4 vCPUs (Intel Xeon).", "r²SCAN single point with band energies, 2 runs (5 atoms, 72 k-points): 5 s (bands at 6 k-points) and 7 s (bands at 59 k-points) on 4 vCPUs (Intel Xeon).", "r²SCAN+SOC single point with band energies (5 atoms, 72 k-points, with a search for the band edges over many further k-points): 5 s on 16 vCPUs (Intel Xeon).", "Together these used 4.7 vCPU-minutes.", "Of these, the runs added for a study of the band edges with spin–orbit coupling (methods run: r²SCAN, r²SCAN+SOC) used 2.9 vCPU-minutes.", "A calculation may also rest on runs that weren't added for it."]}}